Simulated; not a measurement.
{"formula": "CaY3Fe", "space_group": "Pm-3m", "property": "relaxed structure and formation energy", "method": {"name": "r²SCAN", "program": "dft", "known_error": "On magnetic metals in our tests, it missed measured formation enthalpies by 0.08 eV per atom and volumes by 2% on average. Its competing phases and elements may have used any of our builds. Put on one zero, their energies agreed within 0.13 meV per atom in nine of ten, but about one magnetic run in fifty ended in another state."}, "notes": ["A learned potential took the relaxation's first steps, and DFT finished it. No distortion of lower symmetry was looked for, except any that an order of spins or orbitals brings, so the crystal may be unstable against one.", "The hull is built from a list of measured and predicted phases of these elements, in the same method. Most of those were relaxed by a learned potential and then loosely by DFT, which in a few left the potential's cell as it was.", "In our tests the cohesive energies of 22 transition metals missed by 0.4 eV per atom on average, and a compound carries its elements' errors in proportion.", "The states at the Fermi level are averaged over about 0.1 eV.", "Our list of phases has no other structure of this formula, so none was compared.", "r²SCAN puts the magnetic metals Cr, Fe and Co too low in energy beside many of their compounds, so one that has been made can seem unstable, most of all where that element is among its competing phases. In our tests, the formation energies of CoSb, Co₂P, Zr₂Co, HfCo₂, FeGe, FeSi and Cr₃Si lay about 0.1 to 0.2 eV per atom above measured ones, but those of Pt's alloys with Cr or Fe (CrPt₃, FePt, FePt₃ and Fe₃Pt) lay about as far below.", "r²SCAN can give a metal moments that are too large, or that the real one lacks, and can choose the wrong order."], "values": {"formation_energy_eV_per_atom": 0.165, "energy_above_hull_meV_per_atom": 169, "cohesive_energy_eV_per_atom": 3.66, "band_gap_eV": 0.0, "states_at_fermi_level_per_eV_per_atom": 0.79, "unenhanced_sommerfeld_coefficient_mJ_per_K2_per_mol_of_atoms": 1.86, "density_g_per_cm3": 3.82, "volume_Å3_per_atom": 31.54, "magnetic_order": "ferrimagnetic", "kind_of_order_is_decided_in_this_method": true, "net_moment_μB_per_formula_unit": 0.06, "dimensions_of_bonding": 3, "is_polar": false, "nearest_neighbours_Å": {"Y–Fe": 2.7, "Ca–Y": 3.82}, "neighbours": {"Ca": "12 Y at 3.82 Å [cuboctahedron]", "Y": "2 Fe at 2.70 Å (180° apart), 4 Ca at 3.82 Å and 8 Y at 3.82 Å", "Fe": "6 Y at 2.70 Å [octahedron]"}, "lowest_mixture_of_other_formulas": [{"formula": "Y", "share_of_atoms": 0.548}, {"formula": "Y6Fe23", "space_group": "Fm-3m", "share_of_atoms": 0.252, "formation_energy_eV_per_atom": -0.017, "structure_is_from": "the Materials Project"}, {"formula": "Ca", "share_of_atoms": 0.2}], "energy_above_that_mixture_meV_per_atom": 169}, "structure": {"cell": {"a": 5.403}, "sites": [["Ca", "1a", 0, 0, 0], ["Y", "3c", 0, 0.5, 0.5], ["Fe", "1b", 0.5, 0.5, 0.5]], "relaxed_in": "r²SCAN", "before_relaxation": {"source": "a calculated one from the Alexandria database", "space_group": "Pm-3m", "cell": {"a": 5.333}, "sites": [["Ca", "1a", 0, 0, 0], ["Y", "3c", 0, 0.5, 0.5], ["Fe", "1b", 0.5, 0.5, 0.5]]}}, "notes_on_the_results": {"notes": ["The formation energy is relative to fcc Ca, hcp Y (ferromagnetic in r²SCAN, unlike the real metal; the moments lower that metal by about 40 meV per Y atom) and ferromagnetic bcc Fe."]}, "run_times": {"relaxation_and_ground_state": ["The learned potential PET-OMat, first guess at the structure, which DFT may not use (5 atoms): 7 s on 4 vCPUs (Intel Xeon).", "r²SCAN single point, 14 runs: from 8 s (5 atoms, 250 k-points, spin-polarised, light settings) to 50 s (10 atoms, 250 k-points, spin-polarised, light settings) on 4 vCPUs (Intel Xeon), summing to 4.7 min.", "r²SCAN single point, 4 runs (spin-polarised): from 12 s (10 atoms, 300 k-points) to 43 s (20 atoms, 256 k-points) on 16 vCPUs (AMD EPYC), summing to 92 s.", "r²SCAN relaxation (5 atoms, 256 k-points, spin-polarised, 4 steps): 14 s on 4 vCPUs (Intel Xeon).", "r²SCAN relaxation, 3 runs (spin-polarised): from 13 s (10 atoms, 128 k-points, 4 steps) to 22 s (20 atoms, 64 k-points, 4 steps) on 16 vCPUs, summing to 57 s.", "r²SCAN single point with band energies (5 atoms, 1,024 k-points, bands at 68 k-points, spin-polarised): 32 s on 4 vCPUs (Intel Xeon).", "Together these used 62 vCPU-minutes."]}}